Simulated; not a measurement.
{"fragment": "Al(CH3)3", "formula": "AlC3H9", "covered_by": "F*, 21 in the cell, or 15.1 a nm²", "face": "Al₃Ta(110)", "about": "Part of a network of reactions for the thermal atomic layer deposition of Al3Ta on itself. The slab was cut from the crystal at rev-vdW-DF2's lattice (a = 3.846, c = 8.550 Å), and is 8.1 Å thick, with its lowest 57% of atoms held and Al outermost. In rev-vdW-DF2 it had the lowest surface energy of 23 endings of 9 low-index faces that aren't polar, each in its smallest cell, at chemical potentials midway between those of the film's equilibria with its two neighbouring solids. In rev-vdW-DF2's tests of this slab with Cl, CO and an adatom, a finer k-mesh than the energies' moved an energy of adsorption by up to 0.01 eV (0.7%), a wider cell (where the site was the same) by 0.01 eV (0.6%), and more held layers by 0.04 eV (2.3%), where the percentages are of those energies' mean size.", "method": "Plane-wave PAW DFT in our DFT code. rev-vdW-DF2 made the structures and vibrations, from starts that learned potentials proposed, and r²SCAN+rVV10, optB88-vdW and RPBE are single points on those structures. optB88-vdW is close kin to rev-vdW-DF2, so their agreement shows little. RPBE has no dispersion, so it binds large fragments too weakly, to the slab and to each other. A star marks what is adsorbed. Energies are electronic, with no zero-point energy unless they say so. PET-MAD ran with D3 dispersion. The slab is Al66Ta18, with its lowest 48 atoms held, in a cell of 1.40 nm² by 27.5 Å, with a dipole correction. Its k-mesh is 2×2 shifted for structures and 3×3 for energies, which are extrapolated from a Gaussian smearing of 0.2 eV. Each energy had a search for lower electronic states. rev-vdW-DF2's also tested for a magnet, and the other methods have spin only where it found one. In a bond or a structure the slab's atoms are marked (s) and the layer's (l), and z is from the slab's highest atom under the layer alone. Atoms count as bonded within 1.22 times the sum of their covalent radii plus 0.1 Å, and hollows of different stacking aren't told apart. Wavenumbers are with the slab held still, so by the reduced mass the stretch of a bond to one of its atoms is too low, by up to about half where that atom is much the lighter. The layer is held still too, so the stretch of a heavy atom's bond to one of its light atoms can be several times too low. The layer's copies are spectators, and whatever the equation names is added to them. Every structure has that same count, which stay whole on the slab but are arranged anew, and its energy is taken against the layer alone, as its own search arranged it, which needn't be the lowest way. What is added can squeeze the spectators into the rest of a small cell, which can cost more than on a wide face at this coverage. Only a metal atom that is added, bare or in a complex, may bond to spectators, and not if one of its ligands is their like. Any other bond to one counts as another species, and so as another step. Whether such a layer would form, or last at a process's temperature, isn't tested here.", "the_layer_alone_in_rev-vdW-DF2": {"copies_by_their_bonds": {"F to 2 Al": 15, "F to 1 Al and 1 Ta": 3, "F to 1 Al": 2, "F to 2 Al and 1 Ta": 1}, "copies_under_a_slab_atom": 1, "it_rebuilds_the_face": "It moves atoms of the slab by up to about 1.6 Å."}, "known_errors": ["Against 9 binding energies of H, O and small molecules on Ru, Rh and Ir, derived from measurements, the mean absolute error was 0.33 eV (29% of the mean size) in rev-vdW-DF2, 0.49 (43%) in r²SCAN+rVV10, 0.33 (29%) in optB88-vdW and 0.29 (25%) in RPBE. In rev-vdW-DF2, all of them were too strong. RPBE's error is mostly that of NH₃ and two alkanes, which it binds too weakly or not at all. In rev-vdW-DF2, 7 differences between them of over 0.2 eV (0.61 on average) were 25% off, and 100% had the right sign. So rev-vdW-DF2 missed our pass mark (0.2 eV and 25%, with differences under 50% off and 85% right in sign). Trends between faces are barely tested. No measured case had a halogen, a precursor or a large ligand, or was on Mo or a compound.", "In all 26 whole reactions that were checked against tabulated enthalpies (of metal halides, carbonyls and RuO₄), all four methods put the way from the gaseous precursor to the film too far uphill, by a mean 1.6 to 1.9 eV a molecule (47% to 57% of the mean size). Their spread doesn't show this error, and how it's shared among the steps is unknown.", "That check is of clean faces. Among spectators only two values were checked, water's binding among O on Ru and CO's barrier to burning among O on Rh (with 0.44 of a layer, against the measured 0.5), and the mean absolute error was 0.18 eV (20% of the mean size) in rev-vdW-DF2, 0.33 (37%) in r²SCAN+rVV10, 0.18 (21%) in optB88-vdW and 0.27 (30%) in RPBE. These are too few for a pass.", "A lower arrangement may exist. A fragment that is no step's reactant has seldom had such a start.", "Of 161 random states and tops on covered faces, a search twice as long from another seed found one lower by over 0.1 eV for 29 (18%), by 1.12 eV at most, and only a higher one for 25. It found one for 1 of the 2 that had none.", "In 14 random cases with no spin in the narrower cells, VASP's r²SCAN+rVV10 gave the saddles' heights over their two ends within 0.008 eV of this program's on average (1.0% of their mean size), and 0.04 eV at worst."], "search": "The learned potential PET-MAD relaxed 112 starts, and then 144 changes to the lowest. The starts brought the free molecule down onto the layer or into a hole in it, or took its poses from the clean face, so a lower form may lie behind a barrier. Some were set aside, as one of the slab's atoms left its site (16 starts); it broke up (4 starts). Another learned potential relaxed the lowest again. DFT relaxed 7 of the proposed structures.", "reaction": "Al(CH3)3(g) → Al(CH3)3*", "its_energy_eV": {"covered": {"rev-vdW-DF2": -1.37, "r²SCAN+rVV10": -1.62, "optB88-vdW": -1.53, "RPBE": -0.44, "range": "1.18 eV, 95% of their mean size (0.25 eV without RPBE)", "signs": "agree"}}, "in_rev-vdW-DF2": {"bonded": "C to 1 Al; Al to a spectator's F", "bonds_to_the_slab_Å": {"C2–Al(s)": [2.03]}, "own_bonds_Å": {"Al1–C2": 2.29, "Al1–C6": 1.95, "Al1–C10": 1.95}, "bader_charge_e": 0.16, "bader_charges_e": {"Al1": 2.33, "C2": -0.85, "C6": -0.73, "C10": -0.73}, "work_function_eV": {"the_layer_alone": 5.5, "with_it": 4.7}, "to_the_nearest_spectators_Å": ["Al1–F(l) 1.84", "H3–F(l) 2.33", "H5–F(l) 2.56"], "structure_Å": "Al1 0.00 0.00 3.51; C2 -0.91 1.18 1.77; H3 -1.43 0.22 1.74; H4 -1.30 1.89 2.51; H5 0.19 1.18 1.68; C6 -1.39 -1.19 4.17; H7 -1.74 -1.90 3.41; H8 -2.26 -0.63 4.53; H9 -1.02 -1.79 5.02; C10 1.13 1.26 4.47; H11 1.73 0.75 5.24; H12 1.83 1.78 3.80; H13 0.54 2.03 4.99; Al(s) -1.27 2.01 -0.05; F(l) 1.12 -0.99 2.44; F(l) -2.95 -0.93 0.40; F(l) 1.09 -0.15 -0.32"}, "notes": ["So that value says nothing of the layer's effect, and isn't given."], "notes_on_the_results": {"doubts": ["Al(CH3)3*, with the layer, moves an atom of the slab by about 1.8 Å, so it doesn't simply lie on the face as that was cut."]}, "run_times": ["a search for a fragment's layers with the learned potential PET-MAD (114 atoms): 6,255 s on 16 vCPUs (AMD EPYC).", "anneals by molecular dynamics, and relaxations with a learned potential, and not DFT (105 atoms): 99 s on one shared H100.", "relaxations with a learned potential, and not DFT, 2 runs (105 to 118 atoms): 2 to 3 s each on one shared H100.", "rev-vdW-DF2 relaxation of a slab in our DFT code, 12 runs (105 to 118 atoms): 83 to 885 s each on 16 vCPUs (AMD EPYC, Intel Xeon).", "rev-vdW-DF2 single point on a slab in our DFT code, with a search for lower electronic states, 6 runs (105 to 118 atoms): 55 to 417 s each on 16 vCPUs (AMD EPYC, Intel Xeon).", "a search for a fragment's poses with the learned potential PET-MAD (97 atoms): 1,366 s on 16 vCPUs (Intel Xeon).", "a search for a fragment's poses among spectators with the learned potential PET-MAD (118 atoms): 1,899 s on 16 vCPUs (Intel Xeon).", "r²SCAN+rVV10 single point on a slab in our DFT code, with a search for lower electronic states, 3 runs (105 to 118 atoms): 141 to 578 s each on 16 vCPUs (AMD EPYC, Intel Xeon).", "optB88-vdW single point on a slab in our DFT code, with a search for lower electronic states, 3 runs (105 to 118 atoms): 73 to 170 s each on 16 vCPUs (AMD EPYC, Intel Xeon).", "RPBE single point on a slab in our DFT code, with a search for lower electronic states, 3 runs (105 to 118 atoms): 47 to 94 s each on 16 vCPUs (AMD EPYC, Intel Xeon).", "rev-vdW-DF2 force constants of an adsorbate by finite differences in our DFT code, 3 runs (118 atoms): 360 to 601 s each on 16 vCPUs (AMD EPYC)."]}